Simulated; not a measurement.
{"formula": "C4H6NO5Rh", "space_group": "P2_1/c", "property": "spin–orbit splittings at the band edges", "method": {"name": "r²SCAN with spin–orbit coupling", "program": "dft", "known_error": "In our tests on 11 semiconductors with no atom heavier than tellurium, r²SCAN's split-off energies were typically 5% under the measured ones (in Carrier and Wei, arXiv:cond-mat/0403409), while its gaps are usually too narrow, and its spin splittings have had only one test against measurement (Sakano et al., arXiv:1205.3005)."}, "notes": ["The bands, and so the gap, were made self-consistent with spin–orbit coupling, with no atom moved.", "The crystal has an inversion, which with time reversal keeps every level twofold, so no band's spins are split.", "Coordinates of k are in the reciprocal axes of the conventional cell."], "caution": "The crystal's structure or ground state is in some doubt; see the notes after the results.", "structure": {"cell": {"a": 8.019, "b": 11.106, "c": 9.055, "beta": 122.05}, "sites": [["N", "4e", 0.227, 0.0833, 0.1082], ["H", "4e", -0.0082, 0.1761, 0.5191], ["H", "4e", 0.0681, 0.0605, 0.6793], ["H", "4e", 0.1039, 0.661, 0.2887], ["H", "4e", 0.1944, 0.1982, 0.7378], ["H", "4e", 0.2356, 0.6403, 0.52], ["H", "4e", 0.347, 0.6008, 0.4031], ["Rh", "4e", 0.3803, 0.0275, 0.3441], ["C", "4e", 0.1177, 0.1338, 0.6315], ["C", "4e", 0.2471, 0.6647, 0.4092], ["C", "4e", 0.2568, 0.0857, 0.5835], ["C", "4e", 0.3344, 0.7124, 0.9381], ["O", "4e", 0.2032, 0.0923, 0.424], ["O", "4e", 0.2614, 0.6406, 0.8092], ["O", "4e", 0.2999, 0.134, 0.0443], ["O", "4e", 0.4169, 0.0406, 0.7045], ["O", "4e", 0.4766, 0.6886, 0.0913]], "relaxed_in": "r²SCAN+rVV10", "starting_structure": "a measured one from the Crystallography Open Database"}, "values": {"r²SCAN_gap_without_the_coupling_eV": 1.38, "r²SCAN_gap_with_the_coupling_eV": 1.38, "valence_top_at": "Γ", "conduction_bottom_at": "near k = (0.12, 0, 0.08)", "valence_spin_splitting_meV": 0, "valence_spin_splitting_coefficient_α_eV_Å": 0, "conduction_spin_splitting_meV": 0, "conduction_spin_splitting_coefficient_α_eV_Å": 0}, "ground_state": {"method": "r²SCAN+rVV10", "program": "dft", "energy_above_hull_meV_per_atom": 272, "magnetic_order": "none"}, "notes_on_the_results": {"notes": ["Without the coupling, neither edge is a threefold level that lies clear of the other bands, so no split-off energy is given.", "The remaining notes are on the crystal's structure and ground state.", "Its volume ends 6% smaller than in the measured structure from which it began. The calculation leaves out thermal and zero-point expansion.", "In our tests on crystals of molecules, so narrow a gap in r²SCAN+rVV10 was typically 25 to 40% narrower than HSE06's."]}, "run_times": {"this_property": ["r²SCAN single point, 2 runs (68 atoms): 15 s (16 k-points) and 33 s (60 k-points) on 16 vCPUs (Intel Xeon).", "r²SCAN single point with band energies, 2 runs (68 atoms, 16 k-points): 18 s (bands at 6 k-points) and 54 s (bands at 69 k-points) on 16 vCPUs (Intel Xeon).", "r²SCAN+SOC single point with band energies (68 atoms, 16 k-points, with a search for the band edges over many further k-points): 65 s on 16 vCPUs (Intel Xeon).", "Together these used 49 vCPU-minutes."]}}